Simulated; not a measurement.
{"formula": "Cs4PuF10", "space_group": "C2/m", "property": "magnetic ground state among collinear orders", "method": {"name": "r²SCAN+U (U = 1 eV on Pu)", "program": "dft", "known_error": "Our tests don't give its error for the magnetic order of a compound of Np or Pu, and it can choose the wrong order, or give one to a crystal that really has none."}, "notes": ["The moments are spins alone, and a site's is that within a sphere whose radius is about 0.4 of its atom's shortest bond.", "A label such as F1 counts that element's sites, in the structure's order.", "The values with spin–orbit coupling rest on a further run, with no atom moved and the spins started along c. All the others leave it out. A small change in an actinide's spin doesn't show that the coupling matters little.", "The moments on plutonium are the spins alone, without the orbital moment, which opposes the spin and is usually as large or larger. The real moments on plutonium, and their order, may be quite different, or they may vanish.", "With spin–orbit coupling a gap in r²SCAN+U is usually too narrow, so it needn't be nearer the real one than the gap without."], "caution": "Some of these results are doubtful; see the notes after them.", "values": {"magnetic_order": "ferromagnetic", "kind_of_order_is_decided_in_this_method": false, "net_moment_μB_per_formula_unit": 4.0, "magnetisation_T": 0.14, "site_moments_μB": {"Pu": 2.78, "F1": 0.48}, "with_spin_orbit": {"sizes_of_spin_moments_μB": {"Pu": 2.63, "F": {"from": 0.01, "to": 0.48}}, "net_spin_moment_μB_per_formula_unit": 3.87}, "without_it_on_the_same_k_points": {"sizes_of_spin_moments_μB": {"Pu": 2.78, "F": {"from": 0.01, "to": 0.48}}, "net_spin_moment_μB_per_formula_unit": 4.0}, "list_of_orders": [{"order": "parallel spins, with other directions of the spins on F (a net 2.0 μB per formula unit)", "energy_meV_per_magnetic_atom": -0.2}, {"order": "spins opposed in none of the Pu–Pu pairs at 6.29 Å, none at 7.96 Å and all at 8.06 Å", "energy_meV_per_magnetic_atom": -0.1}, {"order": "spins opposed in none of the Pu–Pu pairs at 6.29 Å, none at 7.96 Å and all at 8.06 Å, with other directions of the spins on F (a net 1.0 μB per formula unit)", "energy_meV_per_magnetic_atom": -0.1}, {"order": "spins opposed in none of the Pu–Pu pairs at 6.29 Å, all at 7.96 Å and none at 8.06 Å", "energy_meV_per_magnetic_atom": -0.1}, {"order": "spins opposed in all of the Pu–Pu pairs at 6.29 Å, half at 7.96 Å and half at 8.06 Å, with other directions of the spins on F (a net 1.0 μB per formula unit)", "energy_meV_per_magnetic_atom": 0.0}, {"order": "parallel spins (a net 4.0 μB per formula unit)", "energy_meV_per_magnetic_atom": 0}]}, "structure": {"cell": {"a": 14.629, "b": 6.295, "c": 10.088, "beta": 132.81}, "sites": [["Cs", "4i", 0.2266, 0, 0.8459], ["Cs", "4i", 0.3889, 0, 0.5889], ["Pu", "2a", 0, 0, 0], ["F", "4h", 0, 0.1588, 0.5], ["F", "8j", 0.0675, 0.2004, 0.9066], ["F", "8j", 0.1536, 0.1982, 0.2254]], "relaxed_in": "r²SCAN+U (U = 1 eV on Pu)", "starting_structure": "a calculated one from the Alexandria database"}, "ground_state": {"method": "r²SCAN+U", "program": "dft", "energy_above_hull_meV_per_atom": 22}, "notes_on_the_results": {"notes": ["By their coarse meshes of k-points, the list's energies can be several meV off.", "The lowest orders that were compared lie within 1 meV per magnetic atom of each other, so in this method the crystal would order only below about 10 K, if at all, unless other pairs of spins couple more strongly.", "The crystal's relaxation moved far from the starting structure.", "The crystal's relaxation began in space group I4/m with 15 atoms in the primitive cell, and didn't keep that symmetry.", "The magnetic order is undecided, since the lowest states are too close to rank with confidence. One of them has a net moment of 2.0 μB per formula unit, and the values are for another.", "No state is clearly lower than this one, of those found from 17 collinear starts. The list's distances and energies, per Pu, are from rougher runs with fewer k-points, on one structure close to the final one. With the full k-points, and relaxed only where that promised a gain, the best other state (spins opposed in none of the pairs at 6.29 Å, all at 7.96 Å and all at 8.06 Å) lies 0.1 meV per Pu lower. That is so slight that parallel spins are shown by convention. In the list, each spin on F was started as it lies to its nearest metal spin in this state, unless it has other directions. With the full k-points, but no atom moved, the lowest start with other directions of those spins lies 0.2 meV per Pu below this state. The list leaves out further states, from −0.1 up.", "The states in the list of orders may have different fillings of the f orbitals, and much of their differences in energy may not be a coupling of the spins.", "The electrons with a U may settle in several states, and this is the lowest that a search found in this cell."]}}